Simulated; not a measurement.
{"title": "H₂O replacing H on (*Si)₂(*SiH)SiH, with a second H₂O as the proton's relay, on Si(100)-(2×1), with one H on each dimer atom", "sort": "exchange of an end group", "process": "chemical etching, by neutral molecules or atoms in a vacuum, with no ions, light or solvent", "equation": "(*Si)₂(*SiH)SiH + H₂O(g) + H₂O(g) → (*Si)₂(*SiH)Si(OH) + H₂(g) + H₂O(g)", "notation": "A star marks an atom that is bound to the rest of the solid, a dot a dangling bond, and (g) one molecule or atom in the gas.", "surface": "Si(100)-(2×1), with one H on each dimer atom.", "molecules": ["H₂O, water"], "series": [{"series": "A molecule breaks one of a surface atom's bonds (the proton's relay: H₂O; the surface: Si(100)-(2×1), with one H on each dimer atom; the site: 1; the bond: to H; the atom's end groups: H; the atom's bonds to the solid: 3)", "what_changes": "the etchant", "here": "H₂O"}, {"series": "A molecule breaks one of a surface atom's bonds (the etchant: H₂O; the surface: Si(100)-(2×1), with one H on each dimer atom; the site: 1; the bond: to H; the atom's end groups: H; the atom's bonds to the solid: 3)", "what_changes": "the proton's relay", "here": "H₂O"}, {"series": "A molecule breaks one of a surface atom's bonds (the etchant: H₂O; the proton's relay: H₂O; the atom's end groups: H; the atom's bonds to the solid: 3; the kind of bond: an end group's)", "what_changes": "the surface and its site", "here": "Si(100)-(2×1), with one H on each dimer atom; site 1; (*Si)₂(*SiH)SiH; bond to H"}], "method": {"slab": "The slab was cut from the bulk crystal, with 7 atomic layers and an H-capped back. The lowest 2 layers and their H are held. For this record DFT relaxed all but the 32 held atoms of the slab's 80 (Si₅₆H₂₄), in a periodic cell of 10.87 by 10.87 Å at 90° (1.18 nm²) that is 25 Å high.", "dft": "Plane-wave PAW DFT, with a cutoff of 540 eV (around which the plane waves fade out), a 2×2 mesh of k-points shifted from Γ by 0.5 and 0.5 of a step, Gaussian smearing of 0.01 eV and a dipole correction. Each gas is one molecule in a box, at the same cutoff. Structures were converged on r²SCAN+rVV10's own forces, to 0.03 eV/Å unless a doubt says otherwise, by our optimiser, in which a learned potential only chooses the next point. Each energy is then a single point with a search for lower electronic states, magnetic ones included. The values in HSE06-D3(BJ), rev-vdW-DF2, RPBE and ωB97M-V are such single points on r²SCAN+rVV10's structures, and not those methods' own minima or saddles. RPBE has no dispersion term, so can put a state that dispersion binds, as it does a large adsorbed molecule, far too high.", "search": "Paths were searched with the potential PET-MAD (PET-MAD-S 1.6, learned from r²SCAN without spin), with D3(BJ) added. From 1 choice of reacting atoms it relaxed 179 poses with the bonds half made, tried to climb from 26 of them to saddles, and drove the bonds from 16 other starts, and found 42 paths, repeats included. 5 of the lowest paths were then tried in DFT. The record gives one that runs downhill from the gas if there is one, and otherwise the lowest, preferring those without side reactions. Each saddle has a negative curvature in DFT, and was followed down on both sides. A lower path, or another reaction altogether, may exist. Any barrier between the gas and the path's start wasn't searched for in DFT. Beside those counts, a second search from 40 new starts, with another learned potential, offered DFT two further paths. The lowest product was also sought by a second search, from new starts.", "clusters": "A value “on a cluster” is the slab's in ωB97M-V, plus the named method's less ωB97M-V's on H14O2Si4, which is cut from each structure around the reacting atoms, with H on its 8 cut bonds. A gas is its own cluster. Those runs are the DFT code's, all-electron and scalar-relativistic, with the functionals in x2c-TZVPPall with added diffuse functions, and with no counterpoise correction. CCSD(T) is on restricted Hartree–Fock orbitals, with a frozen core and frozen natural orbitals, in x2c-TZVPPall, and MP2 adds the step to x2c-QZVPPall with diffuse functions, without extrapolating. Whatever the cluster leaves out, such as most of a molecule's binding by dispersion, stays the hybrid's. As a test of the cut, the change from r²SCAN+rVV10 to ωB97M-V in the barrier differs by 0.04 eV between cluster and slab, or 3% of that value.", "zero_point_terms": "They are harmonic, from the vibrations of 12 atoms at and around the reacting bonds, with all the others held.", "warnings": "The optimiser's points go through the program's interface for dynamics, which can warn of a trajectory's energy whenever the search jumps to an unrelated structure. A real change of electronic state at a given structure shows against its single point, and is then listed as a doubt."}, "known_errors": ["Where 17 saddles from the same search were set against experiments, mostly for small molecules on silicon and metals, r²SCAN+rVV10's energy from the gas was off by 0.38 eV on average (70% of their mean size), and too low in 16. Against seven measured activation energies of eliminations from silanes, halodisilanes and germanes in the gas, r²SCAN+rVV10 with zero-point terms was off by 0.18 eV on average (8%), and missed our mark on the changes between like reactions (0.28 eV off, or about 100% of their mean size). On those molecules ωB97M-V (7%) and CCSD(T) (5%) met our marks. The highest step of one atom's removal didn't predict the measured activation energies of eight whole etches of Si and SiO₂, and missed our mark. Three of those, all by halogens or their atoms, had a stage for which no path to a stable product was found, and the other five were off by 0.8 eV on average (about 80%).", "In a random 44 steps with a whole barrier, a harder search from another seed moved that by a mean 0.04 eV (3%), and lowered no highest saddle by over 0.05 eV, but in two it found only a barrier 0.3 or 0.5 eV (5 or 48%) higher. Of eight with a partial or stray path, it lowered one by 1.05 eV (75% of those barriers' mean). Of 11 with no barrier, it gave a saddle in one. ", "Energies are electronic ones, extrapolated to no smearing, with no zero-point, thermal or entropy terms and no spin–orbit coupling. They hold for this slab and coverage, and the slab's size wasn't varied for this case."], "doubts": ["This is the flat monohydride, whereas a wafer that was last cleaned in HF is rougher and richer in H."], "reacting_bonds": {"mechanism_searched": "The reacting Si atom gains OH, and the H atom from which it parts gains H. The proton goes by way of a second H₂O, which takes it and gives up one of its own.", "site_and_mechanism": "by a relay", "bonds_to_form": ["Si49–O81", "O84–H82", "H73–H85"], "bonds_to_break": ["O81–H82", "O84–H85", "Si49–H73"]}, "outcome": "One saddle was found on the path.", "values": [{"quantity": "barrier", "definition": "The energy of the saddle less that of the adsorbed complex. The path itself starts 0.07 eV above the latter, and no barrier between those two was calculated.", "eV": {"r²SCAN+rVV10": 1.2, "CCSD(T) on a cluster": 1.66, "HSE06-D3(BJ)": 1.29, "rev-vdW-DF2": 1.15, "RPBE": 1.26, "ωB97M-V": 1.57}, "agreement": "The slab's 4 methods with dispersion span 0.42 eV, or 35% of r²SCAN+rVV10's value.", "zero_point_term_to_add_eV": {"r²SCAN+rVV10": -0.08}}, {"quantity": "saddle's energy from the gas", "definition": "The energy of the saddle less that of the reactants apart. It's negative where the saddle lies below the gas's level.", "eV": {"r²SCAN+rVV10": 0.54, "CCSD(T) on a cluster": 1.01, "HSE06-D3(BJ)": 0.7, "rev-vdW-DF2": 0.59, "RPBE": 1.39, "ωB97M-V": 0.89}, "agreement": "The slab's 4 methods with dispersion agree on the sign, and span 0.35 eV, or 65% of r²SCAN+rVV10's value. RPBE, without dispersion, has the same sign as r²SCAN+rVV10.", "zero_point_term_to_add_eV": {"r²SCAN+rVV10": 0.06}}, {"quantity": "reverse barrier", "definition": "The energy of the saddle less that of the path's end.", "eV": {"r²SCAN+rVV10": 1.61, "CCSD(T) on a cluster": 2.03, "HSE06-D3(BJ)": 1.64, "rev-vdW-DF2": 1.62, "RPBE": 1.73, "ωB97M-V": 1.94}, "agreement": "The slab's 4 methods with dispersion span 0.33 eV, or 20% of r²SCAN+rVV10's value.", "zero_point_term_to_add_eV": {"r²SCAN+rVV10": 0.06}}, {"quantity": "largest rise", "definition": "Each method's own largest rise from one state to a later one, between the reactants and the products, among the states that it calculated. In r²SCAN+rVV10 it's from the adsorbed complex to the saddle.", "eV": {"r²SCAN+rVV10": 1.2, "CCSD(T) on a cluster": 1.66, "HSE06-D3(BJ)": 1.29, "rev-vdW-DF2": 1.15, "RPBE": 1.39, "ωB97M-V": 1.57}, "agreement": "The slab's 4 methods with dispersion span 0.42 eV, or 35% of r²SCAN+rVV10's value.", "zero_point_term_to_add_eV": {"r²SCAN+rVV10": -0.08}}, {"quantity": "adsorption energy", "definition": "The energy of the adsorbed complex less that of the reactants apart. It's negative where the gas binds, before it reacts. Only places near the reacting sites were searched.", "eV": {"r²SCAN+rVV10": -0.66, "CCSD(T) on a cluster": -0.65, "HSE06-D3(BJ)": -0.59, "rev-vdW-DF2": -0.56, "RPBE": 0.13, "ωB97M-V": -0.68}, "agreement": "The slab's 4 methods with dispersion agree on the sign, and span 0.12 eV, or 18% of r²SCAN+rVV10's value. RPBE, without dispersion, has the opposite sign to r²SCAN+rVV10.", "zero_point_term_to_add_eV": {"r²SCAN+rVV10": 0.14}}, {"quantity": "reaction energy", "definition": "The energy of the products apart less that of the reactants apart. It's negative where the step releases energy. The surface after was relaxed from this path's end, and may not be in its lowest form.", "eV": {"r²SCAN+rVV10": -0.6, "CCSD(T) on a cluster": -0.52, "HSE06-D3(BJ)": -0.46, "rev-vdW-DF2": -0.58, "RPBE": -0.39, "ωB97M-V": -0.53}, "agreement": "The slab's 4 methods with dispersion agree on the sign, and span 0.14 eV, or 23% of r²SCAN+rVV10's value. RPBE, without dispersion, has the same sign as r²SCAN+rVV10.", "zero_point_term_to_add_eV": {"r²SCAN+rVV10": -0.14}}, {"quantity": "reaction energy before anything leaves", "definition": "The energy of the path's end less that of the reactants apart.", "eV": {"r²SCAN+rVV10": -1.07, "CCSD(T) on a cluster": -1.02, "HSE06-D3(BJ)": -0.94, "rev-vdW-DF2": -1.02, "RPBE": -0.33, "ωB97M-V": -1.05}, "agreement": "The slab's 4 methods with dispersion agree on the sign, and span 0.13 eV, or 12% of r²SCAN+rVV10's value. RPBE, without dispersion, has the same sign as r²SCAN+rVV10.", "zero_point_term_to_add_eV": {"r²SCAN+rVV10": 0.0}}, {"quantity": "desorption energy of what leaves", "definition": "The energy of the products apart less that of the path's end. It includes the surface's relaxation afterwards, and no barrier to it was searched for.", "eV": {"r²SCAN+rVV10": 0.47, "CCSD(T) on a cluster": 0.5, "HSE06-D3(BJ)": 0.48, "rev-vdW-DF2": 0.44, "RPBE": -0.06, "ωB97M-V": 0.52}, "agreement": "The slab's 4 methods with dispersion agree on the sign, and span 0.08 eV, or 17% of r²SCAN+rVV10's value. RPBE, without dispersion, has the opposite sign to r²SCAN+rVV10.", "zero_point_term_to_add_eV": {"r²SCAN+rVV10": -0.15}}], "rate_constants": {"about": "log₁₀ of rates in s⁻¹ over one saddle at one site, by harmonic transition-state theory. Each takes its method's energies, and r²SCAN+rVV10's quantum vibrations of the atoms that the zero-point terms cover, with those under 50 cm⁻¹ raised to that. The spread is that of the methods with dispersion. It isn't the whole error, since tunnelling, other paths, anharmonic motion and the other atoms' entropy are left out. None is given where a barrier is too low for the theory, or from a molecule that the method binds by under 3kT. They haven't been checked against measurements, and aren't rates of growth or etching.", "tables": [{"of": "From the adsorbed complex over the saddle. The molecule can desorb instead, so this doesn't rank gases by how readily they react.", "rates": [{"celsius": 25, "log10_per_second": {"r²SCAN+rVV10": -7.7, "CCSD(T) on a cluster": -15.4, "HSE06-D3(BJ)": -9.2, "rev-vdW-DF2": -6.8, "RPBE": null, "ωB97M-V": -13.9}, "spread_in_decades": 8.6}, {"celsius": 250, "log10_per_second": {"r²SCAN+rVV10": -0.1, "CCSD(T) on a cluster": -4.5, "HSE06-D3(BJ)": -0.9, "rev-vdW-DF2": 0.4, "RPBE": null, "ωB97M-V": -3.6}, "spread_in_decades": 4.9}, {"celsius": 600, "log10_per_second": {"r²SCAN+rVV10": 3.8, "CCSD(T) on a cluster": 1.2, "HSE06-D3(BJ)": 3.3, "rev-vdW-DF2": 4.1, "RPBE": null, "ωB97M-V": 1.7}, "spread_in_decades": 2.9}]}, {"of": "Backwards from the path's end over the saddle. The molecule can desorb instead, so this doesn't rank gases by how readily they react.", "rates": [{"celsius": 25, "log10_per_second": {"r²SCAN+rVV10": -17.0, "CCSD(T) on a cluster": -24.1, "HSE06-D3(BJ)": -17.4, "rev-vdW-DF2": -17.0, "RPBE": null, "ωB97M-V": -22.4}, "spread_in_decades": 7.1}, {"celsius": 250, "log10_per_second": {"r²SCAN+rVV10": -5.6, "CCSD(T) on a cluster": -9.6, "HSE06-D3(BJ)": -5.9, "rev-vdW-DF2": -5.6, "RPBE": null, "ωB97M-V": -8.7}, "spread_in_decades": 4.0}, {"celsius": 600, "log10_per_second": {"r²SCAN+rVV10": 0.2, "CCSD(T) on a cluster": -2.2, "HSE06-D3(BJ)": 0.1, "rev-vdW-DF2": 0.2, "RPBE": null, "ωB97M-V": -1.6}, "spread_in_decades": 2.4}]}]}, "notes": ["A separate search over sites and conformers found no product of this equation alone that lies more than 0.05 eV below this path's."], "states": {"about": "All of these are r²SCAN+rVV10's, unless a key names another method. An atom's number is its place in the cell, and a bonded neighbour is any atom within about 1.3 times the sum of the covalent radii, which at a saddle can be a mere contact. Energies count from the surface before the step, with any arriving gas far away. An imaginary wavenumber is from DFT's curvature along a direction that the optimiser's model gave, so its size is a lower limit. Stiff vibrations are the harmonic ones above 1300 cm⁻¹, of the atoms around the reacting bonds alone. Bader's charges are left out where their basins were doubtful, and on a slab with covalent bonds between like atoms, where their signs can mislead. Löwdin's are on another scale, and are too positive by the electrons that their orbitals miss, as their mean shows. A slab's gap and edges are those of the whole thin slab at its k-points, surface states and underside included, so they aren't the material's own. Those points omit Γ, so they can overstate even the slab's gap, and serve only to compare states. Where a molecule has no bound empty level, its LUMO is a state of its box. The dipole is the whole cell's, and is positive where its positive end is on top.", "in_order": [{"state": "the surface before the step", "is": "a minimum", "lengths_Å": {"Si49–H73": 1.49}, "stiff_vibrations_per_cm": [2154, 2161], "bonded_neighbours_Å": {"Si49": "H73 1.49, Si41 2.36, Si48 2.36, Si52 2.41", "H73": "Si49 1.49"}, "loewdin_charges_e": {"Si49": 0.15, "H73": -0.04, "mean of all atoms": 0.04}, "gap_eV": {"r²SCAN+rVV10": 1.69, "HSE06-D3(BJ)": 2.12}, "band_edges_from_the_vacuum_eV": {"r²SCAN+rVV10": {"highest_filled": -5.24, "lowest_empty": -3.56}, "HSE06-D3(BJ)": {"highest_filled": -5.49, "lowest_empty": -3.37}}, "dipole_e_Å": 0.04}, {"state": "the first arriving gas", "is": "a molecule of H₂O", "lengths_Å": {"O81–H82": 0.96}, "stiff_vibrations_per_cm": [1642, 3811, 3913], "bonded_neighbours_Å": {"O81": "H82 0.96, H83 0.96", "H82": "O81 0.96"}, "loewdin_charges_e": {"O81": -0.73, "H82": 0.43, "mean of all atoms": 0.04}, "homo_lumo_gap_eV": {"r²SCAN+rVV10": 7.22, "HSE06-D3(BJ)": 7.97}}, {"state": "the second arriving gas", "is": "a molecule of H₂O", "lengths_Å": {"O84–H85": 0.96}, "stiff_vibrations_per_cm": [1642, 3811, 3913], "bonded_neighbours_Å": {"O84": "H85 0.96, H86 0.96", "H85": "O84 0.96"}, "loewdin_charges_e": {"O84": -0.73, "H85": 0.43, "mean of all atoms": 0.04}, "homo_lumo_gap_eV": {"r²SCAN+rVV10": 7.22, "HSE06-D3(BJ)": 7.97}}, {"state": "the adsorbed complex", "is": "a minimum off the path, the lowest that was found with the gas whole, which may lie at another site", "energy_eV": -0.66, "lengths_Å": {"O84–H82": 3.67, "O81–H82": 0.96, "O84–H85": 0.97, "O84–Si41": 3.25, "O84–Si49": 3.32}, "stiff_vibrations_per_cm": [1626, 1643, 2152, 2186, 3665, 3751, 3846, 3846], "bonded_neighbours_Å": {"Si41": "Si50 2.35, Si49 2.35, Si37 2.36, Si34 2.38", "Si49": "H73 1.49, Si41 2.35, Si48 2.36, Si52 2.40", "O81": "H83 0.96, H82 0.96", "H82": "O81 0.96", "O84": "H86 0.96, H85 0.97", "H85": "O84 0.97"}, "loewdin_charges_e": {"Si41": 0.06, "Si49": 0.16, "O81": -0.7, "H82": 0.42, "O84": -0.72, "H85": 0.41, "mean of all atoms": 0.04}, "gap_eV": {"r²SCAN+rVV10": 1.68, "HSE06-D3(BJ)": 2.11}, "dipole_e_Å": 0.14}, {"state": "the path's start", "is": "a minimum", "energy_eV": -0.59, "lengths_Å": {"Si49–O81": 3.21, "O84–H82": 2.03, "H73–H85": 2.73, "O81–H82": 0.97, "O84–H85": 0.96, "Si49–H73": 1.49}}, {"state": "the saddle", "is": "a saddle", "energy_eV": 0.54, "lengths_Å": {"Si49–O81": 1.78, "O84–H82": 1.11, "H73–H85": 1.23, "O81–H82": 1.35, "O84–H85": 1.09, "Si49–H73": 1.68}, "angles_deg": {"H82–O81–Si49": 110, "H73–Si49–O81": 82, "O81–H82–O84": 152, "H85–O84–H82": 88, "O84–H85–H73": 153, "Si49–H73–H85": 119}, "imaginary_wavenumber_per_cm": 739, "stiff_vibrations_per_cm": [1360, 1489, 1577, 1801, 2063, 2254, 3694, 3743], "bonded_neighbours_Å": {"Si49": "H73 1.68, O81 1.78, Si41 2.35, Si48 2.37, Si52 2.57", "H73": "Si49 1.68", "O81": "H83 0.97, Si49 1.78", "H82": "O84 1.11", "O84": "H86 0.97, H85 1.09, H82 1.11", "H85": "O84 1.09"}, "loewdin_charges_e": {"Si49": 0.52, "H73": -0.22, "O81": -0.7, "H82": 0.4, "O84": -0.55, "H85": 0.34, "mean of all atoms": 0.04}, "gap_eV": {"r²SCAN+rVV10": 1.67, "HSE06-D3(BJ)": 2.1}, "dipole_e_Å": 0.35}, {"state": "the path's end", "is": "a minimum", "energy_eV": -1.07, "lengths_Å": {"Si49–O81": 1.68, "O84–H82": 0.97, "H73–H85": 0.74, "O81–H82": 1.86, "O84–H85": 3.67, "Si49–H73": 4.15}, "stiff_vibrations_per_cm": [1644, 2147, 3604, 3823, 3846, 4382], "bonded_neighbours_Å": {"Si49": "O81 1.68, Si41 2.35, Si48 2.36, Si52 2.42", "H73": "H85 0.74", "O81": "H83 0.96, Si49 1.68", "H82": "O84 0.97", "O84": "H86 0.96, H82 0.97", "H85": "H73 0.74"}, "loewdin_charges_e": {"Si49": 0.6, "H73": 0.03, "O81": -0.73, "H82": 0.4, "O84": -0.72, "H85": 0.03, "mean of all atoms": 0.04}, "gap_eV": {"r²SCAN+rVV10": 1.65, "HSE06-D3(BJ)": 2.08}, "dipole_e_Å": 0.18}, {"state": "the surface after the step", "is": "a minimum", "lengths_Å": {"Si49–O81": 1.66}, "stiff_vibrations_per_cm": [2147, 3841], "bonded_neighbours_Å": {"Si49": "O81 1.66, Si41 2.35, Si48 2.36, Si52 2.42", "O81": "H83 0.96, Si49 1.66"}, "loewdin_charges_e": {"Si49": 0.63, "O81": -0.74, "mean of all atoms": 0.04}, "gap_eV": {"r²SCAN+rVV10": 1.65, "HSE06-D3(BJ)": 2.09}, "band_edges_from_the_vacuum_eV": {"r²SCAN+rVV10": {"highest_filled": -5.13, "lowest_empty": -3.48}, "HSE06-D3(BJ)": {"highest_filled": -5.39, "lowest_empty": -3.3}}, "dipole_e_Å": 0.11}, {"state": "the first leaving gas", "is": "a molecule of H₂", "lengths_Å": {"H73–H85": 0.74}, "stiff_vibrations_per_cm": [4428], "bonded_neighbours_Å": {"H73": "H85 0.74", "H85": "H73 0.74"}, "loewdin_charges_e": {"H73": 0.04, "H85": 0.04, "mean of all atoms": 0.04}, "homo_lumo_gap_eV": {"r²SCAN+rVV10": 10.91, "HSE06-D3(BJ)": 11.49}}, {"state": "the second leaving gas", "is": "a molecule of H₂O", "lengths_Å": {"O84–H82": 0.96}, "stiff_vibrations_per_cm": [1641, 3811, 3912], "bonded_neighbours_Å": {"H82": "O84 0.96", "O84": "H82 0.96, H86 0.96"}, "loewdin_charges_e": {"H82": 0.43, "O84": -0.73, "mean of all atoms": 0.04}, "homo_lumo_gap_eV": {"r²SCAN+rVV10": 7.22, "HSE06-D3(BJ)": 7.97}}]}, "structures": {"about": "Positions in Å of the reacting groups and the atoms that hold them, with the vacuum along +z. The minima and saddles are r²SCAN+rVV10's. The slab is periodic in its plane, so two bonded atoms may be printed a cell apart.", "the path's start": "Si41 4.14 6.72 13.77; Si48 1.44 3.99 13.70; Si49 3.20 4.91 14.96; Si52 4.91 3.23 14.97; H73 2.70 5.23 16.32; O81 4.88 5.83 17.53; H82 4.27 6.57 17.43; H83 5.61 6.18 18.03; O84 2.91 7.97 16.85; H85 1.96 7.80 16.87; H86 2.98 8.92 16.73", "the saddle": "Si41 4.16 6.70 13.68; Si48 1.44 4.00 13.74; Si49 3.07 5.12 15.04; Si52 4.86 3.28 14.92; H73 1.91 6.26 15.43; O81 3.36 5.19 16.80; H82 3.17 6.45 17.24; H83 4.09 4.63 17.09; O84 2.69 7.44 17.18; H85 2.17 7.10 16.29; H86 3.36 8.08 16.89", "the path's end": "Si41 4.15 6.73 13.73; Si48 1.43 4.01 13.71; Si49 3.23 4.92 14.92; Si52 4.94 3.21 14.93; H73 -0.22 5.07 17.22; O81 2.83 5.43 16.47; H82 2.69 7.28 16.54; H83 2.20 4.89 16.96; O84 2.63 8.23 16.35; H85 0.02 5.77 17.12; H86 3.46 8.59 16.69"}, "run_times": ["search for the step's paths with the learned potential PET-MAD and D3(BJ) (86 atoms): 1,981 s on 16 vCPUs (AMD EPYC).", "starts for a second search with the learned potential PET-MAD and D3(BJ) (86 atoms): 197 s on 8 vCPUs (AMD EPYC).", "searches for saddles and their ends with a learned potential, and not DFT (86 atoms): 46 s on one shared H100.", "single points on a second search's paths with the learned potential PET-MAD and D3(BJ) (86 atoms): 56 s on 4 vCPUs (AMD EPYC).", "r²SCAN+rVV10 relaxation, with the learned potential PET-MAD choosing the steps, 11 runs (80 to 86 atoms): 29 to 174 s each on 16 vCPUs (AMD EPYC, Intel Xeon).", "r²SCAN+rVV10 single point, with a search for lower electronic states, 14 runs (80 to 86 atoms): 52 to 94 s each on 16 vCPUs (AMD EPYC, Intel Xeon).", "r²SCAN+rVV10 relaxation of a molecule in the DFT code, with the learned potential PET-MAD choosing the steps, 3 runs (2 to 3 atoms): 9 to 29 s each on 8 vCPUs (AMD EPYC).", "r²SCAN+rVV10 single point of a molecule in the DFT code, with a search for lower electronic states, 3 runs (2 to 3 atoms): 13 to 35 s each on 8 vCPUs (AMD EPYC).", "r²SCAN+rVV10 search for saddles and their ends in the DFT code, with the learned potential PET-MAD choosing the steps (86 atoms): 635 s on 16 vCPUs (AMD EPYC).", "search for the lowest product with the learned potential PET-MAD and D3(BJ), 2 runs (83 to 86 atoms): 184 to 241 s each on 16 vCPUs (AMD EPYC).", "first guesses at the step's saddles with the learned potential PET-MAD and D3(BJ) (83 atoms): 258 s on 16 vCPUs (AMD EPYC).", "relaxations with a learned potential, and not DFT (81 atoms): 20 s on one shared H100.", "checks of the proposed structures with the learned potential PET-MAD and D3(BJ) (83 atoms): 20 s on 8 vCPUs (AMD EPYC).", "rev-vdW-DF2 single point of a molecule in the DFT code, with a search for lower electronic states, 3 runs (2 to 3 atoms): 9 to 20 s each on 8 vCPUs (AMD EPYC, Intel Xeon).", "RPBE single point of a molecule in the DFT code, with a search for lower electronic states, 3 runs (2 to 3 atoms): 6 to 11 s each on 8 vCPUs (AMD EPYC, Intel Xeon).", "HSE06-D3(BJ) single point of a molecule in the DFT code, with a search for lower electronic states, 3 runs (2 to 3 atoms): 11 to 21 s each on 8 vCPUs (AMD EPYC, Intel Xeon).", "ωB97M-V single point of a molecule in the DFT code, with a search for lower electronic states, 3 runs (2 to 3 atoms): 30 to 66 s each on 8 vCPUs (AMD EPYC, Intel Xeon).", "rev-vdW-DF2 single point, with a search for lower electronic states (80 atoms): 31 s on 16 vCPUs (AMD EPYC).", "RPBE single point, with a search for lower electronic states (80 atoms): 22 s on 16 vCPUs (AMD EPYC).", "HSE06-D3(BJ) single point, with a search for lower electronic states (80 atoms): 14 s on one H200.", "ωB97M-V single point, with a search for lower electronic states (80 atoms): 39 s on one H200.", "rev-vdW-DF2 single points on 4 structures in the DFT code, with a search for lower electronic states (86 atoms): 145 s on 16 vCPUs (AMD EPYC).", "RPBE single points on 4 structures in the DFT code, with a search for lower electronic states (86 atoms): 203 s on 16 vCPUs (AMD EPYC).", "HSE06-D3(BJ) single points on 4 structures in the DFT code, with a search for lower electronic states (86 atoms): 54 s on one H200.", "ωB97M-V single points on 4 structures in the DFT code, with a search for lower electronic states (86 atoms): 141 s on one H200.", "r²SCAN+rVV10 force constants by finite differences in the DFT code, 5 runs (80 to 86 atoms): 291 to 563 s each on 16 vCPUs (AMD EPYC).", "r²SCAN+rVV10 force constants by finite differences in the DFT code, 3 runs (2 to 3 atoms): 32 to 68 s each on 8 vCPUs (AMD EPYC, Intel Xeon).", "single points of a molecule or a capped cluster in HSE06-D3(BJ), ωB97M-V, r²SCAN+rVV10, in a triple-zeta basis, in the DFT code, 8 runs (2 to 20 atoms): 2 to 20 s each on 8 vCPUs (AMD EPYC, Intel Xeon).", "CCSD(T) of a molecule or a capped cluster in a triple-zeta basis, with MP2 in a quadruple-zeta one, in the DFT code, 5 runs (2 to 15 atoms): 3 to 80 s each on 8 vCPUs (AMD EPYC, Intel Xeon).", "CCSD(T) of a molecule or a capped cluster in a triple-zeta basis, with MP2 in a quadruple-zeta one, in the DFT code, 3 runs (20 atoms): 43 to 83 s each on 16 vCPUs (AMD EPYC)."]}